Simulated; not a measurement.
{"formula": "TlMnSbS3", "space_group": "P2_1/m", "property": "refractive index and optical absorption", "method": {"name": "r²SCAN+rVV10 by independent particles, moved to HSE06's gap, without excitons, local fields, phonons or spin–orbit coupling", "program": "dft", "known_error": "We have no test on magnets, and in our tests on 54 other crystals with direct gaps over 1.2 eV, it missed the refractive index measured below the gap by 3% on average."}, "notes": ["In a magnet one shift for all transitions is crude, and those within an ion's own shell, which colour many such crystals, are missing. If p, d or f levels of Tl and Sb form a band edge, spin–orbit coupling mixes them, which can brighten a weak or forbidden transition, though not one that parity forbids, and can shrink the spread between polarisations.", "Spin–orbit coupling, which is left out, narrows the band gap by an estimated 0.09 eV, and may move the onsets by as much.", "The onsets share the error of HSE06's gap. In our tests on 44 magnetic insulators of 3d metals, HSE06 missed the measured gap, mostly an edge of absorption, by 0.7 eV on average, and was usually too wide.", "Coordinates of k are in the reciprocal axes of the conventional cell.", "The remaining notes are on the crystal's structure and ground state.", "Without a U, the gap in r²SCAN+rVV10 of a compound with moments on an open d shell can be several times too narrow.", "r²SCAN+rVV10 can choose the wrong magnetic order, or give one to a crystal that really has none."], "caution": "Some of these results are doubtful; see the notes after them.", "values": {"refractive_index_at_long_wavelengths": 2.84, "electronic_permittivity": 8.04, "refractive_index_at_589_nm": 3.31, "refractive_index_at_589_nm_by_polarisation": {"at 18° from c": 2.97, "at 20° from a": 3.43, "along b": 3.5}, "birefringence_at_long_wavelengths": 0.43, "birefringence_at_589_nm": 0.524, "abbe_number": null, "onset_of_direct_absorption_at_1_per_μm_eV": 2.13, "onset_above_band_gap_eV": 0.19, "onset_of_direct_absorption_at_10_per_μm_eV": 2.75, "direct_absorption_at_589_nm_per_μm": 0.61, "efficiency_of_an_ideal_solar_cell_0.5_μm_thick_by_direct_absorption_percent": 18.5}, "structure": {"cell": {"a": 8.796, "b": 3.941, "c": 9.167, "beta": 91.9}, "sites": [["Tl", "2e", 0.1073, 0.25, 0.1581], ["Mn", "2e", 0.1036, 0.25, 0.565], ["Sb", "2e", 0.5933, 0.25, 0.1723], ["S", "2e", 0.2029, 0.25, 0.8107], ["S", "2e", 0.6277, 0.25, 0.9081], ["S", "2e", 0.832, 0.25, 0.5668]], "relaxed_in": "r²SCAN+rVV10", "starting_structure": "a calculated one from the Alexandria database"}, "ground_state": {"method": "r²SCAN+rVV10", "program": "dft", "energy_above_hull_meV_per_atom": 52, "magnetic_order": "antiferromagnetic"}, "notes_on_the_results": {"notes": ["Every transition is moved up by 0.61 eV, which makes the least direct gap 1.96 eV, as in HSE06. The band gap in HSE06 is 1.94 eV, and without phonons nothing is absorbed between the two.", "The transition across r²SCAN+rVV10's least direct gap, at a point near k = (0.18, 0, −0.42), is weak: its Kane energy 2|p|²/m is 0.03 eV, as a mean over polarisations. The first transition at that point whose mean Kane energy is 1 eV or more lies 1.64 eV higher.", "Some polarisation reaches 1 per μm at 2.07 eV, and at 2.23 eV all of them do, a spread of 0.16 eV. The first polarisation lies at 9° from c and the last nearly perpendicular to the bc plane, 86° apart.", "Up to 9 eV, the mean ε₂, smoothed by 0.1 eV, has a peak of 13 at 4.2 eV.", "Light of 589 nm lies above the direct gap, so the index there is the real part of a complex one, which we haven't tested and which can change fast with the wavelength. The mean index rises by 0.4406 from 656 to 486 nm, for an Abbe number of 5.3, which doesn't count, since the crystal absorbs at or near those wavelengths.", "Sunlight (AM1.5G) offers 16.0 mA/cm² above the band gap of 1.94 eV, of which a film 500 nm thick on a mirror, with no reflection at its front, absorbs 12.3. With only the radiative loss of a perfect absorber with that gap, a film's efficiency would be 18.5%.", "The remaining notes are on the crystal's structure and ground state.", "The crystal's relaxation moved far from the starting structure."]}, "run_times": {"this_property": ["HSE06 single point with band energies (12 atoms, 30 k-points, bands at 8 k-points, spin-polarised): 62 s on 16 vCPUs (Intel Xeon).", "r²SCAN+rVV10 single point with independent-particle optics (12 atoms, 126 k-points, 63-point k-mesh for the optics, 129 bands, k·p interpolation between the k-points, spin-polarised): 95 s on 16 vCPUs (Intel Xeon).", "r²SCAN+rVV10 single point with independent-particle optics (12 atoms, 126 k-points, 1 k-point for the optics, 29 empty bands, spin-polarised): 1.9 min on 16 vCPUs (Intel Xeon).", "Together these used 72 vCPU-minutes."]}}